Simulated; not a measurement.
{"material": "amorphous Al₂Ti₂O₇ on SiGe", "family": "amorphous insulators on silicon, germanium and other cubic channels", "design": {"channel": "SiGe", "host": "Al", "guest": "Ti", "share": 0.5, "nitrogen": 0}, "what": "one cell of amorphous Al₂Ti₂O₇", "formula": "Al20Ti20O70", "method": "Quenched from the melt with the learned potential PET-MAD, which also gave the vibrations, and relaxed with its cell in r²SCAN (our DFT code). The gap with vibrations is from one snapshot, so its difference from the gap at rest is noisy. A gap is at Γ. It passes over one filled level for every 20 anions, and up to as many empty ones that are spread over fewer than ten atoms. The optical permittivity is from r²SCAN in VASP.", "check_against_measurements": {"summary": "This method failed its check, against internal photoemission from one group on 12 channels and photoemission from seven groups on silicon. Between channels, a change in the insulator's conduction edge over the channel's valence edge was 0.68 eV off (root mean square), where 0.5 was allowed and predicting no change gives 0.70. A change of insulator was 0.69 eV off for electrons, against 0.64, and 0.87 for holes, against 0.92. Without silica, both were about twice as far off as predicting no change. Against internal photoemission, the conduction edges of insulators other than silica lay 0.5 eV too low on silicon, on average, and 0.5 eV too high on germanium. Barriers for holes were 0.7 eV too high on average, and Al₂O₃'s and HfO₂'s on silicon 0.9 to 2.3 eV too high. Nine of the alloy channels weren't compared, SiGe among them. The channel's gap, which the barrier for electrons subtracts, is unchecked, as are the density, the permittivity and the bonds.", "properties": {}}, "caveats": ["By our own rule, a cell is partly crystallised if its cations' strongest Bragg peak is over half a perfect crystal's. Glassy ones have 0.15 to 0.4 of it, and some lie between.", "The hybrid's gaps of these glasses can miss those of real films by about 2 eV either way. Silica's is 9.9 eV against a measured 8.9 (Afanas'ev and Stesmans, 2000)."], "quench_ps": 13.8, "partly_crystallised": false, "density_g_cm3": 3.181, "optical_permittivity_zz": 3.76, "gap_ev": {"r2scan": 3.248, "hse06": 4.523, "dielectric_dependent_pbe0": 5.457, "dielectric_dependent_pbe0_with_vibrations": 5.727}, "cations": {"Al": {"anions_around": 4.55, "median_bond_angstrom": 1.8}, "Ti": {"anions_around": 5.2, "median_bond_angstrom": 1.92}}, "largest_force_left_ev_angstrom": 0.026, "structure_from_learned_potential": {"lattice_angstrom": [[11.11, 0.0, 0.0], [0.0, 11.11, 0.0], [0.0, 0.0, 11.11]], "sites_fractional": [["O", 0.4072, 0.7525, 0.2342], ["Al", 0.1767, 0.3619, 0.4348], ["O", 0.8231, 0.0967, 0.0915], ["O", 0.5813, 0.1277, 0.009], ["Al", 0.7366, 0.7182, 0.7237], ["O", 0.3055, 0.8956, 0.7774], ["Al", 0.388, 0.5622, 0.6734], ["O", 0.6522, 0.7103, 0.5898], ["O", 0.6335, 0.9138, 0.0291], ["Ti", 0.0808, 0.9786, 0.2652], ["O", 0.0589, 0.4287, 0.6596], ["Ti", 0.1709, 0.9528, 0.8544], ["O", 0.4855, 0.1238, 0.4678], ["Ti", 0.7341, 0.0471, 0.9667], ["O", 0.4987, 0.9931, 0.2401], ["O", 0.002, 0.65, 0.0876], ["O", 0.416, 0.4379, 0.0341], ["Ti", 0.9025, 0.9433, 0.728], ["Al", 0.5208, 0.1372, 0.3124], ["O", 0.8269, 0.7606, 0.3992], ["O", 0.0911, 0.0034, 0.4264], ["Al", 0.1379, 0.2669, 0.1764], ["Al", 0.5008, 0.749, 0.5324], ["O", 0.2472, 0.3615, 0.8518], ["Ti", 0.4793, 0.8553, 0.7945], ["O", 0.6799, 0.179, 0.3222], ["O", 0.9468, 0.5902, 0.5501], ["O", 0.3088, 0.2774, 0.51], ["Al", 0.7283, 0.8352, 0.4987], ["Ti", 0.4275, 0.6142, 0.9914], ["O", 0.4506, 0.5883, 0.5009], ["O", 0.8318, 0.8231, 0.6463], ["Ti", 0.8745, 0.7369, 0.1969], ["O", 0.5824, 0.806, 0.402], ["O", 0.3475, 0.8071, 0.4452], ["Ti", 0.9626, 0.1236, 0.4888], ["O", 0.1594, 0.1093, 0.8858], ["Ti", 0.1146, 0.5911, 0.5771], ["O", 0.8525, 0.2546, 0.4985], ["Ti", 0.3058, 0.6238, 0.3382], ["O", 0.7821, 0.4654, 0.464], ["Al", 0.7517, 0.3336, 0.8429], ["Ti", 0.4354, 0.3844, 0.8695], ["O", 0.4069, 0.2125, 0.8733], ["O", 0.2284, 0.5644, 0.708], ["O", 0.3612, 0.9696, 0.0429], ["O", 0.8379, 0.3255, 0.2663], ["Ti", 0.1228, 0.5563, 0.0804], ["Ti", 0.2848, 0.829, 0.0675], ["O", 0.2315, 0.3285, 0.2878], ["O", 0.0245, 0.4127, 0.4107], ["O", 0.5419, 0.9967, 0.8224], ["O", 0.5449, 0.1742, 0.6739], ["Al", 0.8426, 0.6087, 0.428], ["O", 0.5917, 0.3427, 0.8554], ["O", 0.8171, 0.3774, 0.7053], ["O", 0.8079, 0.695, 0.0243], ["O", 0.1846, 0.6035, 0.2463], ["O", 0.7181, 0.792, 0.1964], ["O", 0.1512, 0.8586, 0.9876], ["O", 0.9706, 0.8647, 0.2118], ["O", 0.7023, 0.986, 0.5351], ["O", 0.2199, 0.5255, 0.4663], ["Al", 0.2585, 0.2209, 0.9249], ["O", 0.4003, 0.4949, 0.2845], ["O", 0.4068, 0.7218, 0.6694], ["Al", 0.6656, 0.7611, 0.9984], ["Ti", 0.2406, 0.1112, 0.4708], ["Al", 0.9539, 0.4348, 0.2732], ["O", 0.2574, 0.2656, 0.0762], ["O", 0.2191, 0.8791, 0.2224], ["O", 0.6284, 0.5798, 0.3157], ["O", 0.064, 0.1305, 0.1967], ["O", 0.7339, 0.1726, 0.8503], ["O", 0.5654, 0.6584, 0.0741], ["Al", 0.1441, 0.4582, 0.7915], ["Ti", 0.4668, 0.2807, 0.5667], ["Al", 0.5224, 0.4952, 0.3933], ["Ti", 0.9063, 0.4076, 0.5787], ["O", 0.8962, 0.5823, 0.2777], ["O", 0.1554, 0.7496, 0.5775], ["O", 0.4398, 0.5555, 0.8357], ["O", 0.2667, 0.6395, 0.0396], ["O", 0.3, 0.0523, 0.337], ["O", 0.064, 0.519, 0.9148], ["O", 0.8399, 0.6231, 0.7946], ["O", 0.471, 0.2561, 0.2305], ["O", 0.1017, 0.2177, 0.484], ["Al", 0.3647, 0.9039, 0.3059], ["Al", 0.7343, 0.3196, 0.4045], ["Al", 0.5648, 0.0394, 0.5799], ["Ti", 0.823, 0.1579, 0.2401], ["O", 0.9403, 0.0744, 0.6381], ["O", 0.8928, 0.0609, 0.346], ["O", 0.0527, 0.8952, 0.763], ["O", 0.6308, 0.7599, 0.8364], ["O", 0.4334, 0.4044, 0.6742], ["O", 0.575, 0.3573, 0.4549], ["Al", 0.5585, 0.1643, 0.8443], ["Al", 0.5101, 0.0054, 0.0793], ["O", 0.4144, 0.7756, 0.9407], ["O", 0.4857, 0.9038, 0.6151], ["Al", 0.3655, 0.3529, 0.18], ["Ti", 0.5844, 0.7225, 0.2554], ["Ti", 0.2859, 0.8471, 0.6065], ["Ti", 0.8925, 0.5729, 0.9353], ["O", 0.8266, 0.9475, 0.8716], ["O", 0.0522, 0.4047, 0.149], ["O", 0.2601, 0.0099, 0.5914], ["O", 0.8201, 0.43, 0.9493]]}, "structure_after_r2scan": {"lattice_angstrom": [[11.265, -0.31, 0.023], [-0.31, 10.964, -0.16], [0.023, -0.16, 11.071]], "sites_fractional": [["O", 0.4172, 0.7356, 0.2382], ["Al", 0.1724, 0.3598, 0.4329], ["O", 0.8257, 0.1139, 0.083], ["O", 0.5793, 0.1343, 0.0101], ["Al", 0.7369, 0.7254, 0.7285], ["O", 0.3094, 0.8921, 0.7795], ["Al", 0.3911, 0.5592, 0.6729], ["O", 0.6475, 0.7193, 0.5977], ["O", 0.6334, 0.9222, 0.0363], ["Ti", 0.1066, 0.9706, 0.2654], ["O", 0.0565, 0.4275, 0.6602], ["Ti", 0.1711, 0.9495, 0.8463], ["O", 0.4819, 0.1187, 0.4662], ["Ti", 0.7298, 0.0568, 0.9627], ["O", 0.4878, 0.9893, 0.2378], ["O", 0.0045, 0.6431, 0.0894], ["O", 0.4164, 0.4409, 0.0353], ["Ti", 0.9067, 0.952, 0.732], ["Al", 0.5118, 0.1376, 0.3111], ["O", 0.8265, 0.7624, 0.4042], ["O", 0.0743, 0.0048, 0.4266], ["Al", 0.1347, 0.2616, 0.1723], ["Al", 0.5023, 0.7482, 0.5336], ["O", 0.2473, 0.3604, 0.8486], ["Ti", 0.4854, 0.847, 0.7996], ["O", 0.667, 0.1822, 0.3239], ["O", 0.9576, 0.5951, 0.5539], ["O", 0.3063, 0.2695, 0.507], ["Al", 0.7288, 0.8385, 0.5023], ["Ti", 0.4291, 0.6136, 0.9977], ["O", 0.454, 0.583, 0.5051], ["O", 0.8311, 0.8315, 0.6458], ["Ti", 0.8798, 0.7342, 0.1973], ["O", 0.5868, 0.8039, 0.4041], ["O", 0.3501, 0.796, 0.4426], ["Ti", 0.9504, 0.1275, 0.4864], ["O", 0.1545, 0.1067, 0.8805], ["Ti", 0.1227, 0.5878, 0.5793], ["O", 0.8447, 0.2594, 0.5013], ["Ti", 0.3109, 0.618, 0.3357], ["O", 0.7839, 0.4723, 0.4692], ["Al", 0.7479, 0.3427, 0.8445], ["Ti", 0.4371, 0.3862, 0.8654], ["O", 0.404, 0.2119, 0.8714], ["O", 0.2347, 0.5596, 0.7078], ["O", 0.3564, 0.9767, 0.0342], ["O", 0.8313, 0.3298, 0.2692], ["Ti", 0.1221, 0.5506, 0.0767], ["Ti", 0.2796, 0.8288, 0.0505], ["O", 0.2268, 0.3216, 0.2878], ["O", 0.0257, 0.4133, 0.4089], ["O", 0.5454, 0.9971, 0.8245], ["O", 0.5424, 0.1758, 0.6733], ["Al", 0.8562, 0.6145, 0.4338], ["O", 0.5907, 0.349, 0.8574], ["O", 0.8136, 0.3874, 0.7084], ["O", 0.8192, 0.7065, 0.0239], ["O", 0.1908, 0.5901, 0.2415], ["O", 0.7259, 0.7929, 0.1946], ["O", 0.1451, 0.8541, 0.9773], ["O", 0.9835, 0.86, 0.2176], ["O", 0.7027, 0.9921, 0.5348], ["O", 0.2255, 0.5218, 0.4675], ["Al", 0.2569, 0.2209, 0.921], ["O", 0.4005, 0.4855, 0.2869], ["O", 0.4129, 0.7211, 0.6739], ["Al", 0.6773, 0.7705, 0.0084], ["Ti", 0.2224, 0.1044, 0.4749], ["Al", 0.9566, 0.435, 0.2727], ["O", 0.2532, 0.2696, 0.0721], ["O", 0.2304, 0.856, 0.2122], ["O", 0.6277, 0.574, 0.3117], ["O", 0.0841, 0.1111, 0.1927], ["O", 0.7284, 0.1805, 0.8474], ["O", 0.571, 0.6618, 0.0721], ["Al", 0.146, 0.4541, 0.7909], ["Ti", 0.4622, 0.2745, 0.5657], ["Al", 0.5211, 0.4912, 0.3937], ["Ti", 0.9038, 0.413, 0.5819], ["O", 0.9042, 0.5838, 0.2823], ["O", 0.1682, 0.748, 0.584], ["O", 0.4418, 0.5588, 0.8389], ["O", 0.265, 0.6392, 0.0316], ["O", 0.2812, 0.0285, 0.3433], ["O", 0.0631, 0.517, 0.9105], ["O", 0.8395, 0.6331, 0.7945], ["O", 0.4586, 0.2482, 0.2273], ["O", 0.0946, 0.2197, 0.4879], ["Al", 0.3662, 0.889, 0.304], ["Al", 0.7303, 0.3242, 0.4084], ["Al", 0.5666, 0.0423, 0.5757], ["Ti", 0.805, 0.1621, 0.2373], ["O", 0.938, 0.0834, 0.6401], ["O", 0.8815, 0.0755, 0.3385], ["O", 0.0503, 0.8924, 0.7557], ["O", 0.6355, 0.7645, 0.8447], ["O", 0.4336, 0.4016, 0.6769], ["O", 0.5723, 0.3571, 0.4573], ["Al", 0.5551, 0.1671, 0.8454], ["Al", 0.5054, 0.0071, 0.0755], ["O", 0.4203, 0.7794, 0.9445], ["O", 0.4809, 0.9075, 0.6111], ["Al", 0.3619, 0.3496, 0.1806], ["Ti", 0.5915, 0.7179, 0.2563], ["Ti", 0.2979, 0.8534, 0.6095], ["Ti", 0.8975, 0.5824, 0.9318], ["O", 0.8245, 0.9551, 0.8728], ["O", 0.049, 0.3945, 0.1468], ["O", 0.2529, 0.0116, 0.5975], ["O", 0.8188, 0.4405, 0.9538]]}, "run_times": ["r²SCAN and HSE06 on the channel's crystal in our DFT code (8 atoms): 40 s on 16 vCPUs (AMD EPYC).", "melt, quench and vibrations of the glass with PET-MAD, 6 runs (110 atoms): 818 to 1,363 s each on 4 vCPUs (Intel Xeon).", "r²SCAN relaxation of the glass in our DFT code, 6 runs (110 atoms): 114 to 442 s each on 16 vCPUs (AMD EPYC, Intel Xeon).", "levels of the glass in our DFT code, once with HSE06 and twice with dielectric-dependent PBE0, 6 runs (110 atoms): 258 to 387 s each on 16 vCPUs (AMD EPYC, Intel Xeon).", "melt and quench of the insulator on the channel with PET-MAD, 10 runs (236 atoms): 1,101 to 1,605 s each on 16 vCPUs (AMD EPYC).", "r²SCAN relaxation of the stack in our DFT code, 10 runs (236 atoms): 175 to 924 s each on 16 vCPUs (AMD EPYC, Intel Xeon)."]}